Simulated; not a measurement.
{"formula": "Y2NiPdO6", "space_group": "P2_1/c", "property": "effective masses", "method": {"name": "r²SCAN+U without spin–orbit coupling or phonons, as the bare bands' conductivity masses, averaged over each edge's carriers at 300 K", "program": "The DFT code and BoltzTraP2 26.3.1"}, "notes": ["A carrier's mass is the harmonic mean over directions.", "The distance to the next band is the least at one k-point, among the states within 0.1 eV of the edge.", "The moments are held in their order, which a real crystal may have lost at 300 K. Another order, even of nearly the same energy, can halve or double a heavy mass.", "These masses can depend strongly on the U, and with the same U two codes differed by a quarter in one of our tests. Real carriers in such a crystal may hop as small polarons, which are left out.", "The remaining notes are on the crystal's structure and ground state.", "In our tests on oxides of divalent Mn or Ni, the gap in r²SCAN with a U was mostly too narrow, by up to 1.8 eV.", "r²SCAN+U can choose the wrong magnetic order, or give one to a crystal that really has none."], "caution": "Some of these results are doubtful; see the notes after them.", "values": {"electron_mass_mₑ": 5.4, "electron_masses_by_direction_mₑ": {"along b": 2.6, "at 12° from a": 8.5, "at 12° from the normal to the ab plane": 18}, "electron_density_of_states_mass_mₑ": 10, "effective_density_of_conduction_states_at_300_K_per_cm3": 8e+20, "distance_to_the_next_conduction_band_of_its_spin_eV": 0.0, "hole_mass_mₑ": 2.6, "hole_masses_by_direction_mₑ": {"at 14° from c": 1.7, "along b": 2.8, "at 14° from the normal to the bc plane": 4.2}, "hole_density_of_states_mass_mₑ": 2.4, "effective_density_of_valence_states_at_300_K_per_cm3": 9.6e+19, "distance_to_the_next_valence_band_of_its_spin_eV": 0.0}, "structure": {"cell": {"a": 5.266, "b": 5.668, "c": 9.22, "beta": 124.71}, "sites": [["Y", "4e", 0.2261, 0.0774, 0.7492], ["Ni", "2a", 0, 0, 0], ["Pd", "2d", 0.5, 0, 0.5], ["O", "4e", 0.1304, 0.1909, 0.442], ["O", "4e", 0.2568, 0.6972, 0.4399], ["O", "4e", 0.371, 0.044, 0.2512]], "relaxed_in": "r²SCAN+U (U = 2.4 eV on Ni)", "starting_structure": "a calculated one from the Alexandria database"}, "ground_state": {"method": "r²SCAN+U", "program": "dft", "energy_above_hull_meV_per_atom": 4, "magnetic_order": "antiferromagnetic"}, "notes_on_the_results": {"notes": ["Two bands of one spin meet at the conduction bottom.", "The magnetic cell is twice as large as the crystal's primitive cell. That folds the bands, so the next band can be the same one, brought from another wavevector."], "on_the_method": {"known_error": "We have no test on magnets or on bands as narrow as its electrons', whose masses depend strongly on the functional and the U, and whose real carriers often hop as small polarons."}}, "run_times": {"this_property": ["r²SCAN+U single point with band energies, 9 runs (40 atoms, 96 k-points, spin-polarised): from 59 s (bands at 1 k-point) to 5.1 min (bands at 160 k-points) on 16 vCPUs (AMD EPYC), summing to 20 min.", "BoltzTraP2, band interpolation and Boltzmann transport (40 atoms, 24 bands, 528 irreducible k-points): 15 s on 4 vCPUs (Intel Xeon).", "Together these used 5.4 vCPU-hours."]}}